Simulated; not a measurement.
{"formula": "Y2IrGa8", "space_group": "P4/mmm", "property": "Bader charges", "method": {"name": "r²SCAN, with Bader's analysis of the density", "program": "our DFT code", "known_error": "In our tests on over 100 crystals, our DFT code's and VASP's mean charges of an element differed by 0.01 e in the median, and by about 0.3 e at most, in perchlorates, where our DFT code's match a calculation with all the electrons."}, "notes": ["Sites are numbered by element in the order of the structure's list, and are given only where an element's atoms differ by 0.05 e or more.", "A Bader charge is not an oxidation state: in a salt it's usually smaller, and in an alloy it also counts how the atoms share the space.", "Our own script averages the atoms' charges, and gives any maximum of the density on a bond between two like atoms of a non-metal or metalloid to those atoms.", "Electrons between the atoms, as in an electride, count as an atom's unless the density has a maximum there.", "The values leave out spin–orbit coupling."], "structure": {"cell": {"a": 4.289, "c": 11.06}, "sites": [["Y", "2g", 0, 0, 0.3083], ["Ir", "1a", 0, 0, 0], ["Ga", "2e", 0, 0.5, 0.5], ["Ga", "2h", 0.5, 0.5, 0.3032], ["Ga", "4i", 0, 0.5, 0.1221]], "relaxed_in": "r²SCAN", "starting_structure": "a calculated one from the Open Quantum Materials Database"}, "values": {"mean_charges_e": {"Y": 1.5, "Ir": -1.48, "Ga": -0.19}, "charges_of_unlike_sites_e": {"Ga1": -0.5, "Ga2": -0.53, "Ga3": 0.13}, "mean_basin_volumes_Å3": {"Y": 15.1, "Ir": 22.6, "Ga": 18.8}}, "ground_state": {"method": "r²SCAN", "program": "our DFT code", "energy_above_hull_meV_per_atom": 34, "magnetic_order": "none"}, "run_times": {"this_property": ["Our DFT code, r²SCAN single point with Bader charges (11 atoms, 432 k-points): 32 s on 4 vCPUs (AMD EPYC)."]}}